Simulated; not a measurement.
{"formula": "SrGa2B2O7", "space_group": "Cmcm", "property": "elastic stiffness", "method": {"name": "r²SCAN, from the stresses under strains of about 1% with the atoms relaxed, at 0 K", "program": "dft", "known_error": "In our tests of r²SCAN on semiconductors and insulators without moments, the bulk modulus was typically 6% from the measured one (167 crystals), and the shear modulus 4%, mostly too high (57)."}, "notes": ["The constants are the independent ones, in Voigt's notation, with x along a and y in the plane of a and b.", "The first three moduli are a polycrystal's, as Hill's means of Reuss's and Voigt's bounds, and they give the sound speeds and the Debye temperature. The hydrostatic bulk modulus is a single crystal's, in the limit of zero pressure. The minimum conductivity is Cahill's estimate of what vibrations alone would carry in the same solid fully disordered, at high temperature, and isn't the crystal's.", "An elastically stable crystal can still have unstable vibrations.", "The remaining notes are on the crystal's structure and ground state.", "The gap in r²SCAN is typically 20 to 30% too narrow, by our tests."], "values": {"bulk_modulus_GPa": 92.1, "shear_modulus_GPa": 39.2, "young_modulus_GPa": 103, "poisson_ratio": 0.31, "elastically_stable": true, "elastic_constants_GPa": {"C11": 182, "C12": 92.9, "C13": 37.6, "C22": 175, "C23": 50.5, "C33": 134, "C44": 21.2, "C55": 22.0, "C66": 75.7}, "density_g_per_cm3": 4.29, "hydrostatic_bulk_modulus_GPa": 89.4, "bulk_modulus_bounds_GPa": [89.4, 94.8], "shear_modulus_bounds_GPa": [34.0, 44.5], "universal_anisotropy_index": 1.6, "bulk_over_shear_modulus": 2.35, "young_moduli_along_x_y_z_GPa": [132, 120, 119], "linear_compressibilities_along_x_y_z_per_TPa": [3.07, 2.45, 5.66], "longitudinal_sound_speed_km_per_s": 5.81, "transverse_sound_speed_km_per_s": 3.03, "mean_sound_speed_km_per_s": 3.39, "debye_temperature_K": 445, "minimum_lattice_thermal_conductivity_W_per_m_K": 1.3}, "structure": {"cell": {"a": 11.71, "b": 8.372, "c": 5.702}, "sites": [["Sr", "4c", 0, 0.1835, 0.25], ["Ga", "8g", 0.2091, 0.9157, 0.25], ["B", "8g", 0.1093, 0.5961, 0.25], ["O", "4c", 0, 0.6624, 0.25], ["O", "8e", 0.1298, 0, 0], ["O", "8g", 0.1303, 0.4353, 0.25], ["O", "8g", 0.1996, 0.6965, 0.25]], "relaxed_in": "r²SCAN", "starting_structure": "a measured one from the Crystallography Open Database"}, "ground_state": {"method": "r²SCAN", "program": "dft", "energy_above_hull_meV_per_atom": 5, "magnetic_order": "none"}, "run_times": {"this_property": ["r²SCAN relaxation in a fixed cell for the elastic constants, 4 runs (24 atoms, 72 k-points): from 3 s (5 steps) to 4 s (6 steps) on one H100 GPU, summing to 15 s.", "r²SCAN relaxation in a fixed cell for the elastic constants, 2 runs (24 atoms, 72 k-points): 13 s (6 steps) and 13 s (5 steps) on 16 vCPUs (AMD EPYC).", "r²SCAN relaxation in a fixed cell for the elastic constants (24 atoms, 72 k-points, 2 steps): 16 s on 4 vCPUs (Intel Xeon 6975P-C).", "Together these used 8.0 vCPU-minutes and 15 s of an H100."]}}